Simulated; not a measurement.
{"series": "The (41-51) twin boundary in hcp crystals", "what_changes": "the crystal", "about": "These values are gathered from the members' own records, and the series may have further members that aren't given here. A pair of members is compared in the methods that have both. The methods disagree on it if two put it in opposite orders, each by more than any stated margin, and it's otherwise too close to tell if one is within that margin. Signs are counted likewise. A percentage is null where the mean size is within the margin. Agreement between methods doesn't show that they're right.", "quantities": [{"quantity": "the boundary's energy, in J/m²", "methods_and_checks": [{"for": ["Co"], "about": "DFT at 0 K in the DFT code, on the lowest form that a search with potentials found, but for any that was set aside. The parted faces keep the boundary's repeat, with no larger reconstruction, and may keep part of the boundary. This sort missed its lab check, of clean boundaries in metals. The median of three of our higher-energy boundaries stood for a polycrystal. The energies were measured hot, and ours are at 0 K. Works of separation are unchecked."}, {"for": ["Ru"], "about": "DFT at 0 K in the DFT code, on the lowest form that a search with potentials found, but for any that was set aside. r²SCAN relaxed it, and PBEsol and RPBE are single points, scaled to their own bulk volumes. The parted faces keep the boundary's repeat, with no larger reconstruction, and may keep part of the boundary. This sort missed its lab check, of clean boundaries in metals. The median of three of our higher-energy boundaries stood for a polycrystal. The energies were measured hot, and ours are at 0 K. Works of separation are unchecked."}], "members": [{"member": "Co"}, {"member": "Ru", "r²SCAN": 2.239, "PBEsol": 2.386, "RPBE": 2.042}]}, {"quantity": "the work of separation, in J/m²", "methods_and_checks": [{"for": ["Co"], "about": "DFT at 0 K in the DFT code, on the lowest form that a search with potentials found, but for any that was set aside. The parted faces keep the boundary's repeat, with no larger reconstruction, and may keep part of the boundary. This sort missed its lab check, of clean boundaries in metals. The median of three of our higher-energy boundaries stood for a polycrystal. The energies were measured hot, and ours are at 0 K. Works of separation are unchecked."}, {"for": ["Ru"], "about": "DFT at 0 K in the DFT code, on the lowest form that a search with potentials found, but for any that was set aside. r²SCAN relaxed it, and PBEsol and RPBE are single points, scaled to their own bulk volumes. The parted faces keep the boundary's repeat, with no larger reconstruction, and may keep part of the boundary. This sort missed its lab check, of clean boundaries in metals. The median of three of our higher-energy boundaries stood for a polycrystal. The energies were measured hot, and ours are at 0 K. Works of separation are unchecked."}], "members": [{"member": "Co"}, {"member": "Ru", "r²SCAN": 4.65, "PBEsol": 5.0, "RPBE": 3.87}]}, {"quantity": "the excess volume, in Å³/Å²", "methods_and_checks": [{"for": ["Co"], "about": "DFT at 0 K in the DFT code, on the lowest form that a search with potentials found, but for any that was set aside. The parted faces keep the boundary's repeat, with no larger reconstruction, and may keep part of the boundary. This sort missed its lab check, of clean boundaries in metals. The median of three of our higher-energy boundaries stood for a polycrystal. The energies were measured hot, and ours are at 0 K. Works of separation are unchecked."}, {"for": ["Ru"], "about": "DFT at 0 K in the DFT code, on the lowest form that a search with potentials found, but for any that was set aside. r²SCAN relaxed it, and PBEsol and RPBE are single points, scaled to their own bulk volumes. The parted faces keep the boundary's repeat, with no larger reconstruction, and may keep part of the boundary. This sort missed its lab check, of clean boundaries in metals. The median of three of our higher-energy boundaries stood for a polycrystal. The energies were measured hot, and ours are at 0 K. Works of separation are unchecked."}], "members": [{"member": "Co"}, {"member": "Ru", "r²SCAN": 0.33}]}]}